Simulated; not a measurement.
{"formula": "CaAgGa3", "space_group": "Cmcm", "property": "Bader charges", "method": {"name": "r²SCAN, with Bader's analysis of the density", "program": "our DFT code", "known_error": "In our tests on over 100 crystals, our DFT code's and VASP's mean charges of an element differed by 0.01 e in the median, and by about 0.3 e at most, in perchlorates, where our DFT code's match a calculation with all the electrons."}, "notes": ["Sites are numbered by element in the order of the structure's list, and are given only where an element's atoms differ by 0.05 e or more.", "A Bader charge is not an oxidation state: in a salt it's usually smaller, and in an alloy it also counts how the atoms share the space.", "Our own script averages the atoms' charges, and gives any maximum of the density on a bond between two like atoms of a non-metal or metalloid to those atoms.", "Electrons between the atoms, as in an electride, count as an atom's unless the density has a maximum there."], "caution": "The crystal's structure or ground state is in some doubt; see the notes after the results.", "values": {"mean_charges_e": {"Ca": 1.42, "Ag": -0.79, "Ga": -0.21}, "charges_of_unlike_sites_e": {"Ga1": -0.45, "Ga2": -0.09}, "mean_basin_volumes_Å3": {"Ca": 14.8, "Ag": 24.5, "Ga": 20.3}}, "structure": {"cell": {"a": 6.015, "b": 11.307, "c": 5.896}, "sites": [["Ca", "4c", 0, 0.2503, 0.25], ["Ag", "4c", 0, 0.6351, 0.25], ["Ga", "4c", 0, 0.8592, 0.25], ["Ga", "8e", 0.2395, 0, 0]], "relaxed_in": "r²SCAN", "starting_structure": "a calculated one from the Alexandria database"}, "ground_state": {"method": "r²SCAN", "program": "our DFT code", "energy_above_hull_meV_per_atom": 26, "magnetic_order": "none"}, "notes_on_the_results": {"notes": ["The remaining notes are on the crystal's structure and ground state.", "Another structure of this formula, one built by analogy with a form of EuAgGa₃, in space group I-4m2, lies 22 meV per atom below the crystal."]}, "run_times": {"this_property": ["Our DFT code, r²SCAN single point with Bader charges (10 atoms, 432 k-points): 37 s on 4 vCPUs (AMD EPYC)."]}}